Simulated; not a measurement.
{"formula": "Ti2NbAuC", "space_group": "P4/mmm", "property": "a calculation that gave no result", "of": {"calculation": "magnetocrystalline anisotropy", "settings": {"functional": "r2SCAN", "self-consistent": false}}, "method": {"name": "magnetocrystalline anisotropy, for the crystal as relaxed in r²SCAN", "program": "dft"}, "caution": "The crystal's structure or ground state is in some doubt; see the notes after the results.", "structure": {"cell": {"a": 4.184, "c": 4.262}, "sites": [["Ti", "2e", 0, 0.5, 0.5], ["Nb", "1a", 0, 0, 0], ["Au", "1c", 0.5, 0.5, 0], ["C", "1b", 0, 0, 0.5]], "relaxed_in": "r²SCAN", "starting_structure": "a calculated one from the Alexandria database"}, "ground_state": {"method": "r²SCAN", "program": "dft", "energy_above_hull_meV_per_atom": 75, "magnetic_order": "ferromagnetic"}, "notes_on_the_results": {"notes": ["The anisotropy is not settled, since the spins' response to spin–orbit coupling could not be solved.", "The remaining notes are on the crystal's structure and ground state.", "DFT often gives a metal weak moments that the real one lacks, so this one's may not be real."]}, "run_times": {"this_calculation": ["r²SCAN single point with force-theorem magnetic anisotropy, stopped by an error (5 atoms, 500 k-points, spin-polarised): 15 s on 16 vCPUs (AMD EPYC)."]}}